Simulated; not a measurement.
{"material": "amorphous Si₁₃Te₈₇", "family": "infrared chalcogenide glasses", "design": {"base": "Te", "second": "Si", "second_percent": 13, "third": null, "third_percent": 0, "fourth": null, "fourth_percent": 0}, "nominal_atomic_percent": {"Si": 13.0, "Te": 87.0}, "method": "One cell of this glass, which learned potentials quenched from the melt and DFT then relaxed. One cell's values scatter about the glass's. The melts were cooled under a load, which was chosen to bring six trial glasses near their measured densities. So fast a quench leaves more disorder than a real glass has, and the composition may really crystallise or unmix. VASP then calculated the cells in r²SCAN+rVV10 at one k-point, without spin. A cell counts as relaxed if no force is over 0.15 eV/Å. A learned potential proposes how the ions follow a strain or a field, and directions in which it slides are pinned. That can leave one cell's modulus a fifth too high. The moduli are Voigt's averages, an upper bound. Neighbours are counted within 0.4 Å of the sum of their covalent radii but not across four-membered rings, and their means are over the atoms. The mean bond length averages each kind of bond's median. The formation energy is from the elements' crystals and molecules, whose runs had their own cutoff and k-meshes, with no correction. The electrons' responses are plain r²SCAN's. The spectrum is of independent electrons on a finer mesh, with the empty bands raised by HSE06's shift. Tauc's line is fitted where α is 100,000 to 400,000 per cm. The index is at 1550 nm, from that spectrum alone. The index leaves out the defects' absorption, below the Tauc gap or under 0.25 eV in r²SCAN. A nearly gapless cell's index can be a fifth from the others'.", "check_against_measurements": {"summary": "Against measurements on chalcogenide films and glasses, this method's mean error, and its root-mean-square error in a change, were: density 3% low and 4% (32 cases, and 1 with no value); Young's modulus 14% low and 20% (32 cases); index 7% high and 11% (18 cases); dielectric constant κ 4% high and 24% (8 cases, and 2 with no value); Tauc gap 22% low and 29% (27 cases). Over amorphous materials of all sorts, they were 1% high and 2% for 50 bond lengths, and 1% high and 13% for 53 coordination numbers. Between like materials the Tauc gap did no better than predicting no change. There were too few cases to judge dielectric constant κ. No formation energy or thermal conductivity was compared.", "properties": {"density": {"bar": "met", "least_change_taken_as_resolved": "10%"}, "Young's modulus": {"bar": "missed, with an error in a change of 20%, against a bar of 13% and 44% for predicting no change", "least_change_taken_as_resolved": "22%"}, "refractive index": {"bar": "missed, with an error in a change of 11%, against a bar of 3.5% and 22% for predicting no change", "least_change_taken_as_resolved": "13%"}, "mean bond length": {"bar": "missed, with an error in a change of 2.7% among films, against a bar of 2% and 22% for predicting no change", "least_change_taken_as_resolved": "4%"}, "mean coordination number": {"bar": "missed, with an error in a change of 13% (15% among films), against a bar of 10% and 69% for predicting no change", "least_change_taken_as_resolved": "17%"}}, "failed": {"Tauc gap, between like materials": "an error in a change of 29%, against a bar of 9% and 24% for predicting no change"}}, "atoms_in_the_cell": {"Si": 13, "Te": 87}, "density_g_per_cm3": 5.257, "youngs_modulus_gpa": 19.332, "mean_coordination": 2.38, "mean_bond_length_angstrom": 2.702, "formation_energy_ev_per_atom": 0.08, "refractive_index": 4.225, "tauc_gap_ev": 0.681, "bulk_modulus_gpa": 14.422, "shear_modulus_gpa": 7.572, "hse06_gap_between_levels_at_gamma_ev": 0.269, "failures": ["It gave no response to a field. Its gap in r²SCAN is under 0.25 eV, which is too narrow for a finite field."], "structure_from_the_learned_potential": {"cubic_cell_side_angstrom": 15.236, "positions_angstrom": {"Si": [[6.063, 12.67, 6.999], [11.413, 2.612, 13.737], [2.606, 1.097, 2.41], [12.693, 3.137, 1.906], [1.622, 12.876, 2.291], [0.815, 15.222, 8.97], [15.134, 0.634, 11.051], [8.502, 10.045, 7.512], [3.385, 10.762, 8.815], [2.462, 9.307, 1.833], [4.481, 6.825, 2.704], [12.588, 10.476, 3.614], [3.33, 8.579, 11.026]], "Te": [[4.043, 6.654, 13.924], [7.88, 9.597, 9.919], [4.632, 0.545, 1.05], [4.421, 3.338, 11.02], [1.932, 6.765, 12.059], [9.551, 6.833, 12.712], [13.673, 8.211, 4.03], [12.711, 15.02, 11.239], [3.431, 2.091, 6.883], [5.516, 12.065, 9.45], [12.729, 5.687, 11.195], [8.018, 6.847, 1.985], [0.521, 2.954, 11.738], [1.955, 6.866, 2.368], [10.048, 2.784, 5.007], [3.04, 3.236, 3.64], [0.944, 14.536, 12.968], [4.915, 5.981, 5.044], [4.951, 9.28, 2.352], [7.116, 8.783, 5.823], [13.797, 12.53, 12.282], [8.426, 1.171, 11.582], [10.129, 9.925, 3.744], [10.016, 9.092, 14.238], [14.729, 7.504, 15.053], [14.103, 4.917, 5.374], [3.322, 12.576, 0.425], [8.975, 3.855, 9.09], [2.497, 4.426, 8.141], [7.208, 12.808, 0.357], [5.792, 5.402, 1.069], [14.873, 3.039, 3.214], [2.72, 4.327, 15.094], [13.067, 11.294, 1.285], [5.906, 2.235, 3.263], [3.108, 13.619, 11.551], [0.026, 1.386, 7.038], [1.881, 10.291, 14.834], [1.76, 10.585, 10.751], [8.161, 0.889, 15.203], [12.646, 0.404, 7.445], [10.068, 12.446, 0.397], [13.638, 7.278, 7.915], [0.609, 1.271, 0.893], [14.624, 13.797, 1.465], [7.609, 9.051, 0.352], [8.762, 14.69, 9.394], [1.46, 5.681, 5.906], [5.712, 14.929, 5.975], [3.898, 8.31, 8.542], [9.414, 12.499, 3.107], [14.728, 4.47, 9.63], [12.039, 14.442, 5.106], [7.616, 1.242, 7.399], [11.427, 11.15, 11.23], [13.122, 4.099, 14.836], [9.262, 6.906, 5.872], [10.996, 4.284, 7.281], [0.101, 12.845, 8.696], [8.464, 0.92, 2.7], [10.841, 9.082, 7.307], [13.421, 11.897, 5.592], [8.586, 12.484, 6.842], [11.192, 4.715, 3.22], [9.151, 3.401, 14.578], [14.029, 8.255, 10.715], [12.577, 7.239, 1.581], [2.318, 12.094, 6.969], [5.275, 9.044, 12.504], [6.352, 12.697, 13.018], [7.268, 4.425, 4.816], [4.848, 11.137, 5.495], [3.283, 0.407, 9.223], [11.975, 11.547, 8.468], [1.253, 10.726, 3.532], [6.028, 5.608, 11.027], [2.365, 14.476, 4.09], [12.139, 0.267, 14.291], [9.742, 13.154, 12.018], [11.744, 0.81, 1.811], [11.543, 2.773, 11.241], [6.799, 5.445, 8.382], [15.067, 9.218, 6.657], [5.844, 0.091, 12.124], [10.073, 7.808, 10.107], [4.324, 2.472, 13.785], [13.504, 9.28, 13.366]]}}, "structure_relaxed_by_dft": {"cubic_cell_side_angstrom": 15.357, "positions_angstrom": {"Si": [[6.139, 12.585, 7.186], [11.483, 2.744, 13.703], [2.712, 1.174, 2.626], [12.862, 3.411, 1.682], [1.551, 13.026, 2.406], [0.677, 15.347, 9.091], [15.226, 0.589, 11.216], [8.583, 9.897, 7.709], [3.506, 10.837, 8.526], [2.483, 9.485, 1.983], [4.521, 6.987, 2.73], [12.635, 10.584, 3.641], [3.244, 8.913, 11.41]], "Te": [[4.169, 6.674, 14.143], [7.851, 9.495, 10.082], [4.798, 0.631, 1.279], [4.445, 3.135, 11.231], [1.887, 7.03, 12.417], [9.588, 6.782, 12.911], [13.78, 8.347, 3.976], [12.74, 15.259, 11.301], [3.443, 1.9, 6.979], [5.454, 12.111, 9.622], [12.838, 5.752, 11.275], [7.993, 7.075, 2.014], [0.493, 2.92, 11.921], [1.975, 7.041, 2.515], [10.154, 2.97, 4.712], [3.238, 3.307, 3.863], [0.813, 14.508, 13.158], [4.982, 6.07, 5.061], [4.998, 9.449, 2.379], [7.244, 8.65, 5.918], [13.658, 12.617, 12.35], [8.492, 1.358, 11.346], [10.203, 9.963, 3.665], [10.141, 9.091, 14.406], [15.25, 7.622, 15.049], [14.386, 5.167, 5.622], [3.317, 12.653, 0.624], [9.038, 3.666, 8.795], [2.602, 4.3, 8.229], [7.509, 12.981, 0.138], [5.859, 5.489, 1.155], [15.178, 3.503, 2.78], [2.754, 4.42, 15.242], [13.269, 11.483, 1.33], [6.033, 2.093, 3.514], [2.944, 13.245, 11.848], [15.11, 1.43, 7.23], [1.821, 10.407, 15.092], [1.729, 10.939, 10.841], [8.22, 0.864, 15.191], [12.53, 0.387, 7.486], [10.328, 12.505, 0.442], [13.776, 7.09, 7.682], [0.746, 1.496, 1.037], [14.645, 13.958, 1.636], [7.675, 9.214, 0.254], [8.787, 14.934, 9.129], [1.707, 5.672, 6.003], [5.712, 14.714, 5.952], [3.481, 8.33, 8.931], [9.559, 12.584, 3.095], [14.964, 4.59, 9.855], [11.929, 14.462, 5.173], [7.627, 1.185, 7.12], [11.333, 11.132, 11.353], [13.114, 4.401, 14.717], [9.438, 6.924, 5.706], [11.12, 4.263, 7.112], [15.23, 12.973, 8.794], [8.63, 0.996, 2.561], [10.95, 9.04, 7.382], [13.397, 11.997, 5.632], [8.638, 12.301, 6.925], [11.466, 4.964, 3.13], [9.129, 3.427, 14.395], [14.165, 8.332, 10.975], [12.948, 7.399, 1.519], [1.938, 12.218, 7.104], [5.246, 9.337, 12.753], [7.322, 12.393, 12.784], [7.433, 4.608, 4.763], [4.763, 10.797, 6.076], [3.178, 0.219, 9.198], [12.016, 11.439, 8.639], [1.225, 10.876, 3.676], [6.171, 5.304, 11.084], [2.321, 14.62, 4.21], [12.3, 0.424, 14.345], [9.756, 13.443, 12.027], [11.895, 1.108, 1.73], [11.684, 2.845, 11.188], [6.696, 5.17, 8.387], [15.203, 9.297, 7.04], [5.868, 0.635, 11.774], [9.996, 7.621, 10.286], [4.378, 2.412, 14.187], [13.733, 9.372, 13.435]]}}, "run_times": ["melt and quench on a learned NEP in LAMMPS, and an anneal on PET-MAD-S 1.6, 6 runs (100 atoms): 871 to 1,377 s each on 4 vCPUs (AMD EPYC).", "r²SCAN+rVV10 relaxation in VASP, 6 runs (100 atoms): 1,173 to 4,879 s each on 16 vCPUs (AMD EPYC).", "r²SCAN response to a field in VASP, with no result, 3 runs: 126 to 134 s each on 16 vCPUs (AMD EPYC).", "r²SCAN+rVV10 elastic constants in VASP, 6 runs (100 atoms): 860 to 2,123 s each on 16 vCPUs (AMD EPYC, Intel Xeon).", "HSE06 levels in VASP, 4 runs (100 atoms): 212 to 363 s each on 16 vCPUs (AMD EPYC).", "r²SCAN optical spectrum in VASP, 4 runs (100 atoms): 506 to 1,250 s each on 16 vCPUs (AMD EPYC).", "r²SCAN response to a field in VASP (100 atoms): 4,413 s on 16 vCPUs (AMD EPYC).", "r²SCAN+rVV10 force constants in VASP (100 atoms): 816 s on 16 vCPUs (AMD EPYC)."]}